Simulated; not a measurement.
{"formula": "Cu3NbS4", "space_group": "P-43m", "property": "point defect", "of": {"defect": "P on S's site"}, "method": {"name": "HSE06 supercell at one k-point, with the atoms held where r²SCAN left them after a search in PBEsol, and corrected for its size", "program": "VASP 6.6.1, with our DFT code for the band gap and the permittivities, and pydefect 0.10.1 for the correction", "known_error": "Only two deep acceptors' levels were checked, which were 0.06 and 0.13 eV deeper than measured."}, "notes": ["Charges from +1 to −1 were calculated, in a supercell of 48 atoms whose images lie 9.5 Å apart. There, at one mean-value k-point, away from Γ, VASP relaxed seven defect structures with PBEsol, and then, with r²SCAN, the best at each charge that the defect held. A relaxation stops, often at its first step in the second functional, once it is predicted to gain under 4 meV more in the first or 8 meV in the second, and that gain is counted. One that runs out of steps may have up to 50 meV left. The size correction (after Kumagai and Oba) uses a static permittivity of 6.4.", "Each charge's spin was chosen in PBEsol, at a k-point that splits degenerate levels, so a higher one may be the true one. Only the nearest neighbours are listed, so longer bonds may be left out.", "The remaining notes are on the crystal's structure and ground state.", "r²SCAN puts Cu's and Ag's filled d levels too high, so such a compound's gap is typically 0.6 to 1.1 eV too narrow, and can close."], "caution": "Some of these results are doubtful; see the notes after them.", "values": {"host_band_gap_eV": 2.63, "stable_charges": [0, -1], "further_charges_may_be_stable": true, "transition_levels": [{"charges": "0/-1", "above_valence_band_eV": 0.86, "below_conduction_band_eV": 1.77}]}, "structure": {"cell": {"a": 5.485}, "sites": [["Cu", "3c", 0, 0.5, 0.5], ["Nb", "1b", 0.5, 0.5, 0.5], ["S", "4e", 0.2568, 0.2568, 0.2568]], "relaxed_in": "r²SCAN", "starting_structure": "a measured one from the Crystallography Open Database"}, "ground_state": {"method": "r²SCAN", "program": "our DFT code", "energy_above_hull_meV_per_atom": 0, "magnetic_order": "none"}, "notes_on_the_results": {"notes": ["VASP then ran HSE06 on three of the defect's structures and on the perfect cell, with the atoms held. Those are the states that were stable in r²SCAN or might become so, and the hybrid hasn't tested any other charge. The valence-band top is the perfect cell's highest level, moved by r²SCAN's step from its k-point to the true top, and the gap of 2.6 eV is HSE06's by our DFT code.", "A charge of +1 isn't counted, since its last carriers may belong to the host, and stay near the defect only in so small a cell. But it may be a real state of the defect.", "As the Fermi level rises through the gap, the defect's charge seems to go from +1 to 0, then −1. (+1/0) isn't settled, and came out 0.07 eV above the valence-band top and 2.55 eV below the conduction-band bottom. (0/−1) lies 0.86 eV above the valence-band top and 1.77 eV below the conduction-band bottom.", "Counting from the valence-band top, the study from r²SCAN's energies, in the same gap, has (0/−1) at 1.10 eV. Not all of that study's levels are settled.", "At a charge of −1, it has 3 Cu at 2.32 Å and 1 Nb at 2.36 Å, where S had 1 Nb at 2.31 Å and 3 Cu at 2.35 Å. At a charge of 0, with one unpaired electron and 56% of the atoms' spin on one P, two Cu and one S, it has 3 Cu at 2.30 to 2.36 Å and 1 Nb at 2.37 Å, where S had 1 Nb at 2.31 Å and 3 Cu at 2.35 Å. At a charge of +1, with two unpaired electrons and 44% of the atoms' spin on one P and three Cu, it has 3 Cu at 2.33 to 2.35 Å and 1 Nb at 2.37 Å, where S had 1 Nb at 2.31 Å and 3 Cu at 2.35 Å.", "HSE06 often makes so wide a gap too narrow, by a few tenths of an eV or, in the widest, by over 2 eV, so levels may lie further from one edge or both than is given, and one just inside the true gap may be missed."]}, "run_times": {"this_property": ["Our DFT code, r²SCAN single point (8 atoms, 54 k-points): 7 s on 4 vCPUs (AMD EPYC).", "Our DFT code, HSE06 single point with band energies (8 atoms, 54 k-points, bands at 5 k-points): 41 s on 16 vCPUs (AMD EPYC).", "Our DFT code, r²SCAN single point with band energies (8 atoms, 108 k-points, bands at 4 k-points): 8 s on 4 vCPUs (AMD EPYC).", "Our DFT code, r²SCAN DFPT Γ-point phonons, permittivity and Born charges with their ground state (8 atoms, 5×5×5 k-mesh, further k-points of its own for the field's response): 19 s on 16 vCPUs (AMD EPYC).", "pydefect, finite-size charge corrections, 11 runs: 3 s each on 4 vCPUs, summing to 33 s.", "Its runs, timed or not, include those on the perfect crystal, and the semilocal search for the defect's structures."]}}